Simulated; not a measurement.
{"reaction": "W(OH)6 → W(OH)5 + OH", "what": "Loss of OH from hexahydroxotungsten as a radical, in the gas", "ligands": {"OH": "hydroxo"}, "about": "Each species is calculated as one uncharged molecule in vacuum, in its lowest form found, whatever its form in a real solid, liquid or vapour. Molecules are chosen to fill series, and some have never been made.", "series": ["Loss of X from W(OH)5X as a radical, in the gas", "Loss of X from WX6 as a radical, in the gas", "Loss of OH from W(OH)5Z as a radical, in the gas", "Loss of OH from W(OH)Z5 as a radical, in the gas", "Loss of OH from W(OH)ₙF₆₋ₙ as a radical, in the gas", "Loss of OH from W(OH)ₙCl₆₋ₙ as a radical, in the gas"], "method": {"program": "The DFT code, in Gaussian basis sets, with all electrons and scalar relativity (X2C).", "structures": "Shapes, conformers and spins were searched with the learned potential OrbMol-v2. The lowest few of each spin were then relaxed in PBE0-D3(BJ), which also gave the harmonic vibrations. That used x2c-TZVPPall on C and H, and the energies' basis on other atoms.", "energies": "Single points on those structures, each with a search for lower electronic states, in x2c-TZVPPall (quadruple zeta from K on) with added diffuse functions, and with no counterpoise correction. Open shells are unrestricted, and so is a singlet where that lowers it. Each species has the spin that is lowest in ωB97M-V, which is the main method. ωB97M(2) is a double hybrid. Its second-order term can fail badly for a partly filled d shell, above all in the first row.", "CCSD(T)": "On restricted Hartree–Fock orbitals, in x2c-TZVPPall, plus MP2's change on going to x2c-QZVPPall with added diffuse functions. Hf to Hg instead have cc-pwCVTZ-PP and cc-pwCVQZ-PP, with core potentials. The valence is correlated, with any shells just under it, and the rest is frozen. It isn't extrapolated to a complete basis.", "thermal_terms": "An ideal gas at 1 bar, of rigid rotors with PBE0-D3(BJ)'s unscaled harmonic vibrations. The entropy of modes under about 100 cm⁻¹ is damped by Grimme's formula. Only one conformer counts, so entropies and free energies of floppy molecules are rough. All the methods share these terms, and the spin–orbit shift.", "charges_and_bond_orders": "Intrinsic charges and spin populations come from the DFT code's own form of intrinsic atomic orbitals, and bond orders are Wiberg–Mayer indices in similar orbitals.", "spin_orbit_coupling": "Its shift is that of self-consistent two-component PBE0, in a triple-zeta basis with spin–orbit core potentials on heavy atoms. A light degenerate radical has its first-order lowering instead, and a free F, Cl or Br atom has its hydride's shift plus that lowering (an atom's from the DFT code's built-in PBE atom)."}, "check_against_measurements": "This reaction counts as unchecked, as the check had too few cases like it. On 30 measured transition metals' bond enthalpies (nearly all to F, Cl or methyl, and none of them to Zr or Hf), ωB97M-V is off by a mean of 18 kJ/mol (4.8%), and passes the marks that were set beforehand.", "check_of_the_search": "Of 139 random reactions that were searched again, with 2.5 times the effort and other random starts, 0 of 263 species and 2 of 32 saddles came out over 4 kJ/mol lower. The largest fall in a barrier was 41 kJ/mol (13%). The reaction enthalpies moved by a mean of 0.1 kJ/mol (0.04%). That leaves out 1 whose repeat hadn't ended.", "products_less_reactants": {"enthalpy_at_298_K_kJ_per_mol": {"ωB97M-V": 309.0, "PBE0-D3(BJ)": 313.5, "r²SCAN-D4": 342.6, "ωB97M(2)": 325.8, "CCSD(T)": 322.1}, "agreement": "The 5 values agree on its sign. They span 34 kJ/mol, or 11% of ωB97M-V's.", "its_parts_kJ_per_mol": {"ωB97M-V electronic energy": 321.1, "spin–orbit shift": -2.6, "PBE0-D3(BJ) zero-point energy": -15.5, "heating to 298 K": 6.1}, "PBE0-D3(BJ)_entropy_at_298_K_J_per_mol_K": 171, "ωB97M-V_Gibbs_energy_at_1_bar_kJ_per_mol": {"298 K": 258, "500 K": 224, "700 K": 191}, "D3(BJ)_dispersion's_part_of_PBE0's_value_kJ_per_mol": 6.2}, "the_broken_bond_in_PBE0-D3(BJ)": {"ligand": "OH", "distances_Å": {"W–O": 1.937}, "bond_order": 0.82, "relaxed_force_constant_N_per_m": 312, "ligand's_intrinsic_charge_e": -0.41, "ligand's_Bader_charge_e": -0.58, "electronic_energy_to_part_the_unrelaxed_fragments_kJ_per_mol": 449, "their_relaxation_afterwards_kJ_per_mol": {"the rest": -123, "the ligand": 0}}, "repeat_with_ωB97M-V's_structures": {"reaction": {"enthalpy_at_298_K_kJ_per_mol": {"ωB97M-V": 308.9, "PBE0-D3(BJ)": 313.5, "r²SCAN-D4": 342.5, "ωB97M(2)": 325.7}, "change_from_the_first_kJ_per_mol": {"ωB97M-V electronic energy": -0.1, "zero-point energy": 0.0}}}, "ceilings_on_the_rate": {"method": "A rough ceiling, as no path was searched: the equilibrium constant, times the rate at which the two products would rejoin if every collision of hard spheres 5 Å across did so, and at most kT/h. A barrier to rejoining, a change of spin or the need to line up makes the real rate lower, perhaps by powers of ten. It's the forward rate alone, in the high-pressure limit, so a small molecule at a reactor's pressure can be far slower, and a surface far faster. The rates aren't checked against measurements, and an error of 10 kJ/mol changes one 8-fold at 300 °C. The methods share their entropies, whose error can be tenfold too, and isn't in the spread.", "200 °C": {"log10_of_the_rate_per_s": {"ωB97M-V": -15.3, "PBE0-D3(BJ)": -15.7, "r²SCAN-D4": -19.0, "ωB97M(2)": -17.1, "CCSD(T)": -16.7}, "spread_across_methods_in_powers_of_ten": 3.7, "in_ωB97M-V": {"set_by": "the products' parting", "ΔH_kJ_per_mol": 308, "log10_of_the_prefactor_of_exp(−ΔH/RT)_per_s": 18.8}}, "300 °C": {"log10_of_the_rate_per_s": {"ωB97M-V": -9.4, "PBE0-D3(BJ)": -9.8, "r²SCAN-D4": -12.4, "ωB97M(2)": -10.9, "CCSD(T)": -10.6}, "spread_across_methods_in_powers_of_ten": 3.1, "in_ωB97M-V": {"set_by": "the products' parting", "ΔH_kJ_per_mol": 308, "log10_of_the_prefactor_of_exp(−ΔH/RT)_per_s": 18.7}}, "400 °C": {"log10_of_the_rate_per_s": {"ωB97M-V": -5.3, "PBE0-D3(BJ)": -5.6, "r²SCAN-D4": -7.9, "ωB97M(2)": -6.6, "CCSD(T)": -6.3}, "spread_across_methods_in_powers_of_ten": 2.6, "in_ωB97M-V": {"set_by": "the products' parting", "ΔH_kJ_per_mol": 307, "log10_of_the_prefactor_of_exp(−ΔH/RT)_per_s": 18.5}}}, "species": [{"species": "W(OH)6", "name": "hexahydroxotungsten", "formula": "H6O6W", "spin": "singlet", "starts_relaxed": {"by the learned potential": 48, "by DFT, until clearly higher": 2}, "in_PBE0-D3(BJ)": {"bonds_to_the_centre": [{"ligand": "OH", "count": 3, "distances_Å": {"W–O": 1.932}, "bond_order": 0.84, "relaxed_force_constant_N_per_m": 323, "ligand's_intrinsic_charge_e": -0.38}, {"ligand": "OH", "count": 1, "distances_Å": {"W–O": 1.879}, "bond_order": 0.97, "relaxed_force_constant_N_per_m": 386, "ligand's_intrinsic_charge_e": -0.29}, {"ligand": "OH", "count": 2, "distances_Å": {"W–O": 1.892}, "bond_order": 0.92, "relaxed_force_constant_N_per_m": 362, "ligand's_intrinsic_charge_e": -0.33}], "angles_degrees": {"O–W–O": [79, 80, 81, 86, 87, 91, 92, 93, 104, 105, 107, 158, 161, 165]}, "centre's_charge_e": {"intrinsic": 2.12, "Bader": 3.26}, "dipole_moment_D": 1.81, "highest_filled_level_eV": -8.84, "orbital_gap_eV": 6.25, "zero_point_energy_kJ_per_mol": 221.2, "entropy_at_298_K_J_per_mol_K": 410, "strongest_harmonic_infrared_bands_[cm⁻¹,km/mol]": [[636, 275], [668, 613], [744, 277], [3882, 354], [3895, 339]], "atoms_Å": "W 0.000 0.000 0.000; O 1.601 0.030 -1.081; H 2.153 0.805 -0.959; O -1.801 -0.229 0.648; H -1.904 -0.787 1.421; O 0.661 1.656 0.758; H 0.435 2.432 0.243; O -0.033 -1.722 -0.751; H 0.738 -2.021 -1.240; O -0.943 1.076 -1.239; H -1.868 1.245 -1.046; O 0.592 -0.641 1.675; H 0.727 -0.003 2.379"}}, {"species": "W(OH)5", "name": "pentahydroxotungsten", "formula": "H5O5W", "spin": "doublet", "⟨S²⟩_in_ωB97M-V": 0.753, "starts_relaxed": {"by the learned potential": 40, "by DFT, until clearly higher": 1}, "in_PBE0-D3(BJ)": {"bonds_to_the_centre": [{"ligand": "OH", "count": 4, "distances_Å": {"W–O": 1.915}, "bond_order": 0.89, "relaxed_force_constant_N_per_m": 368, "ligand's_intrinsic_charge_e": -0.39}, {"ligand": "OH", "count": 1, "distances_Å": {"W–O": 1.851}, "bond_order": 0.98, "relaxed_force_constant_N_per_m": 449, "ligand's_intrinsic_charge_e": -0.32}], "angles_degrees": {"O–W–O": [83, 84, 105, 107, 113, 134, 148]}, "centre's_charge_e": {"intrinsic": 1.9, "Bader": 2.83}, "centre's_intrinsic_spin_population": 0.93, "dipole_moment_D": 1.61, "highest_filled_level_eV": -5.63, "orbital_gap_eV": 4.06, "zero_point_energy_kJ_per_mol": 183.2, "entropy_at_298_K_J_per_mol_K": 398, "strongest_harmonic_infrared_bands_[cm⁻¹,km/mol]": [[567, 447], [657, 196], [847, 247], [893, 215], [3911, 232]], "atoms_Å": "W 0.000 0.000 0.000; O 0.345 -0.474 1.823; H 0.373 0.270 2.432; O -0.915 -1.676 -0.056; H -0.793 -2.192 0.748; O -1.285 0.493 -1.337; H -1.803 -0.243 -1.677; O 1.650 -0.045 -0.838; H 1.801 0.159 -1.762; O -0.420 1.711 0.737; H -1.001 2.228 0.170"}}, {"species": "OH", "name": "hydroxyl radical", "formula": "HO", "smiles": "[OH]", "spin": "doublet", "⟨S²⟩_in_ωB97M-V": 0.753}], "run_times": ["search over shapes, conformers and spins, with the learned potential OrbMol-v2, 3 runs (2 to 13 atoms): 14 to 169 s each on 4 vCPUs (AMD EPYC, Intel Xeon).", "PBE0-D3(BJ) relaxations and vibrations, in the DFT code, 2 runs (11 to 13 atoms): 307 to 477 s each on 8 vCPUs (AMD EPYC).", "single points in four functionals, with PBE0's charges and bond orders, in the DFT code, 4 runs (11 to 13 atoms): 99 to 159 s each on 8 vCPUs (AMD EPYC, Intel Xeon).", "PBE0-D3(BJ) relaxations and vibrations, in the DFT code (2 atoms): 5 s on 4 vCPUs (AMD EPYC).", "single points in four functionals, with PBE0's charges and bond orders, in the DFT code, 2 runs (2 atoms): 8 s each on 4 vCPUs (AMD EPYC).", "PBE0 single points without and with spin–orbit coupling, in the DFT code, 3 runs (2 to 13 atoms): 4 to 79 s each on 4 vCPUs (AMD EPYC).", "CCSD(T) in a triple-zeta basis, and MP2 in a quadruple-zeta one, in the DFT code, 2 runs (11 to 13 atoms): 326 to 760 s each on 16 vCPUs (AMD EPYC).", "CCSD(T) in a triple-zeta basis, and MP2 in a quadruple-zeta one, in the DFT code (2 atoms): 3 s on 4 vCPUs (AMD EPYC).", "PBE0-D3(BJ) single points of the two unrelaxed fragments, in the DFT code (11 atoms): 27 s on 4 vCPUs (AMD EPYC).", "ωB97M-V relaxation and vibrations, in the DFT code (13 atoms): 264 s on 16 vCPUs (AMD EPYC).", "ωB97M-V relaxation and vibrations, in the DFT code (11 atoms): 1,106 s on 8 vCPUs (AMD EPYC).", "ωB97M-V relaxation and vibrations, in the DFT code (2 atoms): 8 s on 4 vCPUs (AMD EPYC)."]}